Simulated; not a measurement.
{"formula": "ScHfSi4", "space_group": "Amm2", "property": "relaxed structure and formation energy", "method": {"name": "r²SCAN", "program": "dft", "known_error": "On alloys and other crystals with few anions or none in our tests, it missed measured formation enthalpies by 0.05 eV per atom and volumes by 1.5% on average. Its competing phases and elements may have used one too. Put on one zero, their energies agreed within 0.13 meV per atom in nine of ten, but about one magnetic run in fifty ended in another state."}, "notes": ["A learned potential took the relaxation's first steps, and DFT finished it. No distortion of lower symmetry was looked for, except any that an order of spins or orbitals brings, so the crystal may be unstable against one.", "The values with spin–orbit coupling rest on a further run, with no atom moved. All the others leave it out.", "The hull is built from a list of measured and predicted phases of these elements, in the same method. Most of those were relaxed by a learned potential and then loosely by DFT, which in a few left the potential's cell as it was.", "In our tests the cohesive energies of 22 transition metals missed by 0.4 eV per atom on average, and a compound carries its elements' errors in proportion.", "The states at the Fermi level are averaged over about 0.1 eV.", "A label such as Si1 counts that element's sites, in the structure's order.", "The formation energy is relative to hcp Sc (ferromagnetic in r²SCAN, unlike the real metal; the moments lower that metal by about 40 meV per Sc atom), hcp Hf and diamond Si.", "Our list of phases has no other structure of this formula, so none was compared."], "values": {"formation_energy_eV_per_atom": -0.554, "energy_above_hull_meV_per_atom": 22, "cohesive_energy_eV_per_atom": 5.4, "band_gap_eV": 0.0, "states_at_fermi_level_per_eV_per_atom": 0.25, "unenhanced_sommerfeld_coefficient_mJ_per_K2_per_mol_of_atoms": 0.58, "density_g_per_cm3": 5.64, "volume_Å3_per_atom": 16.47, "magnetic_order": "none", "formation_energy_with_spin_orbit_eV_per_atom": -0.553, "band_gap_with_spin_orbit_eV": 0.0, "states_at_fermi_level_with_spin_orbit_per_eV_per_atom": 0.25, "dimensions_of_bonding": 3, "is_polar": true, "nearest_neighbours_Å": {"Si–Si": 2.37, "Hf–Si": 2.71, "Sc–Si": 2.71}, "neighbours": {"Sc": "10 Si at 2.71 to 2.94 Å and 2 Hf at 3.57 Å", "Hf": "10 Si at 2.71 to 2.94 Å and 2 Sc at 3.57 Å", "Si1": "4 Si at 2.59 Å, 2 Hf at 2.80 Å and 2 Sc at 2.84 Å", "Si2": "2 Si at 2.37 Å (101° apart), 4 Hf at 2.71 Å and 2 Sc at 2.94 Å", "Si3": "2 Si at 2.37 Å (101° apart), 4 Sc at 2.71 Å and 2 Hf at 2.94 Å", "Si4": "4 Si at 2.59 Å, 2 Hf at 2.81 Å and 2 Sc at 2.83 Å"}, "shortest_distances_of_other_pairs_Å": {"Sc–Sc": 3.65, "Hf–Hf": 3.65}, "lowest_mixture_of_other_formulas": [{"formula": "HfSi", "space_group": "Pnma", "share_of_atoms": 0.333, "formation_energy_eV_per_atom": -0.857, "structure_is_from": "the Materials Project"}, {"formula": "ScSi", "space_group": "Cmcm", "share_of_atoms": 0.333, "formation_energy_eV_per_atom": -0.87, "structure_is_from": "the Materials Project"}, {"formula": "Si", "share_of_atoms": 0.333}], "energy_above_that_mixture_meV_per_atom": 22}, "structure": {"cell": {"a": 3.647, "b": 3.69, "c": 14.686}, "sites": [["Sc", "2a", 0, 0, 0], ["Hf", "2b", 0.5, 0, 0.2089], ["Si", "2a", 0, 0, 0.3534], ["Si", "2a", 0, 0, 0.6556], ["Si", "2b", 0.5, 0, 0.5527], ["Si", "2b", 0.5, 0, 0.8528]], "relaxed_in": "r²SCAN", "before_relaxation": {"source": "a calculated one from the Open Quantum Materials Database", "space_group": "Amm2", "cell": {"a": 3.66, "b": 3.711, "c": 14.583}, "sites": [["Sc", "2a", 0, 0, 0], ["Hf", "2b", 0.5, 0, 0.2076], ["Si", "2a", 0, 0, 0.3531], ["Si", "2a", 0, 0, 0.6554], ["Si", "2b", 0.5, 0, 0.5488], ["Si", "2b", 0.5, 0, 0.8526]]}}, "notes_on_the_results": {"notes": ["The relaxed crystal is itself among the listed phases, one built by analogy with a form of ScHfGe₄.", "No lower state came from starting with parallel or opposed spins."]}, "run_times": {"relaxation_and_ground_state": ["The learned potential PET-MAD, first guess at the structure, which DFT may not use (6 atoms): 10 s on 4 vCPUs (Intel Xeon).", "r²SCAN single point, 9 runs: from 6 s (6 atoms, 320 k-points, light settings) to 29 s (12 atoms, 160 k-points, spin-polarised, light settings) on 4 vCPUs (AMD EPYC), summing to 2.4 min.", "r²SCAN single point, 2 runs (12 atoms, 192 k-points, spin-polarised, light settings): 14 to 19 s each on 16 vCPUs (AMD EPYC).", "r²SCAN relaxation (6 atoms, 384 k-points, 5 steps): 21 s on 4 vCPUs (AMD EPYC).", "r²SCAN relaxation (6 atoms, 896 k-points, 5 steps): 15 s on 16 vCPUs (AMD EPYC).", "r²SCAN single point with band energies (6 atoms, 448 k-points, bands at 351 k-points): 11 s on 16 vCPUs (AMD EPYC).", "r²SCAN single point with density of states (6 atoms, 196 k-points, 1,568-point k-mesh for the density of states): 20 s on 4 vCPUs (AMD EPYC).", "r²SCAN+SOC single point with density of states (6 atoms, 196 k-points, 1,568-point k-mesh for the density of states): 22 s on 16 vCPUs (AMD EPYC).", "Together these used 34 vCPU-minutes."]}}